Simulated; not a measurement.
{"formula": "NaCaCeCl6", "space_group": "P-31c", "property": "electric field gradients and quadrupole couplings", "method": {"name": "r²SCAN+U (U = 1 eV on Ce)", "program": "dft", "known_error": "In our tests on 74 crystals, none a known magnet or with a U, 83 quadrupole couplings lay typically 10% from the measured ones, but small ones can be far off, and in four salts with nearly degenerate d orbitals Fe's Mössbauer splittings were mostly 1.6 to 3 times too large."}, "notes": ["The gradients are for atoms at rest. Vzz is the tensor's principal value of largest size. A coupling is the size of eQVzz/h, for the isotope's tabulated quadrupole moment Q (Stone, IAEA, INDC(NDS)-0833, 2021).", "Spin–orbit coupling is left out, which can move the gradients at and beside Ce. In our tests it moved some heavy elements' by next to nothing, and Bi's in Bi₂Se₃ by over half.", "The gradients are those of the magnetic state, whose order, uneven filling of the orbitals or slight distortion can give a site a gradient or an asymmetry that the structure's symmetry forbids. Where it makes a site's atoms differ, the largest is given. An NQR line leaves out the hyperfine field of that order, which would split it.", "The remaining notes are on the crystal's structure and ground state.", "In our tests on UO₂, CeO₂ and CeF₃, the gap in r²SCAN+U was about 1 to 3 eV too narrow (against the measured gaps in Chen and Kaltsoyannis, J. Phys. Chem. C 126, 11426, 2022; Lukens et al., Chemical Science, 2023; and Itoh et al., Journal of Luminescence, 2009).", "r²SCAN+U can choose the wrong magnetic order, or give one to a crystal that really has none."], "caution": "The crystal's structure or ground state is in some doubt; see the notes after the results.", "values": {"sites": {"Na": {"Vzz_1e21_V_per_m2": 0.115, "asymmetry": 0.0, "isotope": "23Na", "quadrupole_coupling_size_MHz": 0.29, "highest_NQR_line_MHz": 0.145}, "Ca": {"Vzz_1e21_V_per_m2": 0.64, "asymmetry": 0.0, "isotope": "43Ca", "quadrupole_coupling_size_MHz": 0.635, "highest_NQR_line_MHz": 0.136}, "Ce": {"Vzz_1e21_V_per_m2": null}, "Cl": {"Vzz_1e21_V_per_m2": -4.06, "asymmetry": 0.31, "Vzz_axis": "at 82° to its shortest bond (to Ca)", "isotope": "35Cl", "quadrupole_coupling_size_MHz": 8.03, "highest_NQR_line_MHz": 4.08}}}, "structure": {"cell": {"a": 7.085, "c": 12.114}, "sites": [["Na", "2b", 0, 0, 0], ["Ca", "2c", "1/3", "2/3", 0.25], ["Ce", "2d", "2/3", "1/3", 0.25], ["Cl", "12i", 0.0039, 0.3469, 0.1273]], "relaxed_in": "r²SCAN+U (U = 1 eV on Ce)", "starting_structure": "a calculated one from the Alexandria database"}, "ground_state": {"method": "r²SCAN+U", "program": "dft", "energy_above_hull_meV_per_atom": 38, "magnetic_order": "ferromagnetic", "kind_of_order_is_decided_in_this_method": false}, "notes_on_the_results": {"notes": ["In 10²¹ V/m², Vzz comes out as +4.82 (asymmetry 0.00) at Ce. That isn't given as a value, since the f shell may be partly filled, and this calculation can't be relied on for which of its orbitals are filled.", "By Löwdin's projections, Cl's p orbital along the axis of Vzz holds 1.89 electrons, and the two across it 1.82 each on average. These counts move charge from anions to cations, so they compare only between sites with like neighbours, and to about 0.03 electron. In our tests an imbalance of under 0.2 electron followed the gradient poorly.", "The remaining notes are on the crystal's structure and ground state.", "The magnetic order is undecided, since the lowest states are too close to rank with confidence. The spins lie 7.1 Å or more apart and hardly couple, so they would be paramagnetic at all but the lowest temperatures.", "The electrons with a U may settle in several states, and this is the lowest that a search found in this cell."]}, "run_times": {"this_property": ["r²SCAN+U single point with electric field gradients (18 atoms, 75 k-points, spin-polarised): 21 s on 16 vCPUs (Intel Xeon).", "r²SCAN+U single point (18 atoms, 75 k-points, spin-polarised): 18 s on 16 vCPUs (Intel Xeon).", "Together these used 10 vCPU-minutes."]}}